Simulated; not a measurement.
{"material": "amorphous ZnSnO₃", "nominal_atomic_percent": {"O": 60.0, "Sn": 20.0, "Zn": 20.0}, "how_its_cells_were_made": "The learned potential PET-MAD-S 1.6 cooled 6 melts of about 100 atoms (starting temperature 3100 to 3600 K) at 67 to 78 K/ps, with its pressure corrected to DFT's, to 45% of their starting temperature, and then to 300 K in a few ps. VASP, in r²SCAN+rVV10 without spin, then relaxed each glass's atoms and volume at 0 K. Springs kept the hot anions from pairing. So fast a quench leaves more disorder than a real glass has, and the composition may really crystallise or unmix.", "cell": "Number 2 of 6. One cell's values scatter about the glass's.", "atoms_in_the_cell": {"O": 60, "Sn": 20, "Zn": 20}, "structure": {"method": "A learned potential's quench, last relaxed in r²SCAN+rVV10 by our DFT code.", "cubic_cell_side_angstrom": 10.63, "positions_angstrom": {"O": [[8.69, 9.59, 6.65], [7.5, 4.38, 8.03], [5.76, 8.17, 8.07], [5.94, 8.92, 5.49], [9.34, 8.94, 3.17], [9.75, 4.38, 10.07], [2.32, 10.14, 9.87], [8.0, 10.43, 9.43], [6.59, 3.46, 5.25], [5.58, 5.88, 9.01], [3.5, 10.11, 5.49], [2.75, 2.07, 7.39], [2.11, 4.51, 8.76], [7.67, 2.77, 10.48], [6.26, 8.16, 0.17], [1.38, 2.96, 4.54], [5.1, 10.63, 10.29], [8.55, 1.07, 4.79], [9.88, 2.26, 1.82], [6.12, 8.12, 3.1], [10.13, 5.18, 1.88], [2.69, 5.16, 5.61], [0.59, 8.62, 5.49], [2.95, 7.63, 10.62], [5.69, 2.39, 9.09], [4.5, 2.2, 1.78], [5.91, 0.45, 3.84], [0.39, 6.17, 4.15], [2.69, 1.93, 10.16], [9.6, 3.84, 4.29], [8.33, 7.2, 8.58], [10.55, 10.16, 0.73], [5.86, 0.94, 6.77], [4.41, 4.15, 10.48], [10.61, 1.59, 9.36], [5.08, 4.4, 3.32], [7.93, 6.21, 3.19], [7.33, 5.21, 0.67], [3.8, 9.44, 2.1], [4.71, 6.24, 1.52], [3.26, 7.74, 4.05], [10.57, 9.14, 8.67], [8.27, 6.51, 5.99], [7.41, 3.04, 2.65], [0.41, 0.74, 6.82], [7.55, 0.31, 1.48], [2.86, 7.62, 7.15], [2.45, 5.46, 2.56], [0.39, 0.39, 4.2], [0.44, 6.35, 6.91], [4.08, 2.6, 4.82], [4.81, 3.83, 7.28], [5.6, 6.18, 5.81], [0.61, 6.72, 9.9], [1.07, 8.04, 1.91], [8.47, 1.88, 7.6], [1.59, 3.53, 1.28], [10.47, 3.53, 6.77], [1.96, 0.75, 1.9], [8.83, 7.53, 0.96]], "Sn": [[0.81, 4.31, 3.2], [9.5, 0.17, 8.11], [0.74, 1.63, 0.6], [3.1, 7.42, 2.02], [1.06, 8.66, 10.35], [3.82, 4.23, 1.73], [3.56, 0.42, 0.75], [8.75, 3.81, 1.2], [4.75, 9.4, 3.91], [6.75, 1.0, 10.42], [6.36, 4.27, 9.81], [6.67, 6.93, 1.63], [3.63, 3.18, 8.86], [10.29, 2.06, 5.26], [6.65, 2.68, 7.15], [4.58, 4.53, 5.37], [6.8, 6.39, 7.47], [1.83, 7.05, 5.47], [5.6, 2.36, 3.51], [9.85, 7.07, 2.7]], "Zn": [[4.45, 8.61, 6.77], [1.6, 10.25, 5.57], [9.59, 3.27, 8.49], [4.04, 1.22, 6.14], [9.3, 6.38, 9.99], [8.73, 9.49, 1.18], [9.81, 5.24, 5.9], [1.73, 0.81, 8.5], [8.38, 1.25, 2.9], [9.79, 7.86, 7.22], [6.93, 7.32, 4.71], [1.88, 6.41, 8.31], [1.04, 4.8, 10.45], [7.08, 10.51, 5.73], [7.22, 8.7, 9.24], [1.77, 3.69, 6.54], [9.61, 9.71, 4.91], [0.7, 9.96, 2.61], [4.7, 7.53, 9.77], [7.77, 4.47, 4.08]]}}, "density": {"method": "The volume that VASP's r²SCAN+rVV10 gave after the learned potential's quench.", "known_error": "It was 4% from the measured density (root mean square) in 45 oxide glasses and dense films.", "g_per_cm3": 6.42}, "thermal_conductivity": {"method": "Calculated by the harmonic theory of Allen and Feldman, in r²SCAN+rVV10 without spin, by our plane-wave PAW DFT code. That relaxed the cell's atoms again at its volume, to 0.003 eV/Å, and found its force constants by perturbation theory, at 500 eV and Γ. They were interpolated to 4×4×4 wavevectors, with the long-ranged forces of the Born charges. A mode's diffusivity sums its couplings to the others by the heat flux, and we gave that sum's delta function a Gaussian's standard deviation of 1 meV, which is four spacings of the lower half of the modes. The modes have Bose–Einstein statistics, and the structure is frozen at every temperature. Anharmonicity, the long free paths of sound waves, any electrons' heat and a film's interfaces are left out.", "known_error": "It usually reads low, and it failed its check on films. For about 55 bulk oxide glasses at room temperature, it gave a median 0.8 of the measured value, and 0.65 to 1.1 for eight in ten. About a quarter of those were measured as diffusivities, which we multiplied by our own heat capacities. For 19 oxide and nitride films the median was 0.8 too, but that range was 0.5 to 1.6, and it predicted the changes between one laboratory's films no better than assuming none. In–Zn and In–Ga–Zn oxides read 0.45 to 0.75, and no oxide of Hf or Zr could be checked. Other temperatures are nearly unchecked, and the cold values can be much lower still, as Si₃N₄'s was at 100 K.", "at_300_k_w_per_m_k": 0.832, "along_x_y_and_z_at_300_k_w_per_m_k": [0.795, 0.865, 0.837], "by_temperature_w_per_m_k": {"100 K": 0.454, "150 K": 0.607, "200 K": 0.711, "250 K": 0.783, "300 K": 0.832, "400 K": 0.892, "500 K": 0.925, "600 K": 0.944}}, "dielectric_response": {"method": "Perturbation theory in r²SCAN+rVV10 by our DFT code, on a shifted 2×2×2 mesh, with the ions' part from the harmonic modes at Γ. One soft mode can dominate that part in a cell.", "known_error": "These weren't themselves checked against measurements. In 356 oxide cells both constants were a median 2% above those of a method in VASP, whose static constant erred by about 25% against measured oxides. That one was 1.6 to 1.8 times too high for five of nine films with much La or Zr, and only 0.4 to 0.6 of the four highest measured constants, those of Nb₂O₅, SrTa₂O₆, LaLuO₃ and a bismuth borate.", "electronic_dielectric_constant": 4.4, "static_dielectric_constant": 14.6, "mean_born_charges_e": {"O": -2.09, "Sn": 4.09, "Zn": 2.19}}, "run_times": ["r²SCAN+rVV10 relaxation, perturbation theory with a field and Allen–Feldman sums in our DFT code (100 atoms): 837 s on 16 vCPUs (AMD EPYC)."]}